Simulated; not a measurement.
{"subject": "Segregation of F as an interstitial to the metastable form of the coincidence interface of C54 TiSi2(001) with N-terminated TiN(111)", "series": ["Guests as interstitials at the metastable form of the coincidence interface of C54 TiSi2(001) with N-terminated TiN(111), in which the guest changes", "F as an interstitial at the interfaces of TiSi2 (C54), in which the other material or the faces that meet changes"], "method": "Plane-wave PAW r²SCAN, at a cutoff of 570 eV, with no spin–orbit coupling, zero-point energy or entropy. The periodic cell has 253 sites and one guest for every 1.38 nm² of the interface, 12.6 Å from its images. Its size is fixed, and its second interface, whose atoms are held, is 11.9 Å away across the TiSi2. The learned potential PET-MAD proposed forms at the interface from 66 starts. r²SCAN relaxed 7 of those forms, mostly the likeliest to be lowest. The perfect crystal, in a cell of 96 sites, was searched likewise. The potential also started the guest on the host's sites, with that atom pushed into a hole or onto the face, and in further holes. Forms that DFT found lower from those are included. Throughout, the perfect crystal included, the guest is an added atom. It may prefer another sort of site, which isn't compared here. A guest beside a vacancy wasn't tried, and a large one may lie lower there. Nor was it tried on the sites of the TiN or inside that, where it may lie lower. Relaxations ran to 0.015 eV/Å, looser than the program's default, on 4 k-points with a Gaussian smearing of 0.25 eV. Each energy is a single point on 21 k-points, at a smearing of 0.15 eV, with a search for lower electronic states, extrapolated to no smearing. In those the program solves a few k-points and interpolates to the rest, which isn't its default, and the search's trials take a coarser mesh. The other cells' meshes are about as dense. The other methods are such single points on r²SCAN's lowest structures, scaled to their own volume of TiSi2: PBEsol (510 eV, lengths × 0.996) and RPBE (510 eV, lengths × 1.0114). Neighbours are an element's atoms up to 1.25 times as far as its nearest. A segregation energy is a form's energy less that of the guest's lowest form in the perfect crystal, so a negative one means that the interface binds it. Whether the guest would dissolve or precipitate isn't tested.", "known_errors": "In our tests on 6 cases at interfaces, twice the area moved the lowest segregation energy by 0.04 eV on average (8% of the mean size, and at most 0.11 eV), and the change in the work of separation by 0.07 eV on average (8% of the mean size, and at most 0.18 eV). Harder searches on other potentials found a form over 0.05 eV lower, in the bulk or at the interface, in none of 20 random cases, and on the faces in 4 of 20. None of those tests had a compound wire or SiO2. An added guest in a conducting compound has many forms. ", "lab_check": "Too few measurements could be compared to pass or fail our segregation energies at interfaces. Against the only one, a loosely measured enthalpy at Al's interface with Al₂O₃, r²SCAN bound the guest too weakly, by 57% of the measured size.", "clean_interface": {"method": "r²SCAN", "surface_cells_of_wire_and_partner": [7, 19], "angle_between_their_shortest_lattice_vectors_deg": 4.2, "wire_strain_percent": 0, "partner_principal_strains_percent": [-3.1, -3.6], "wire_thickness_A": 11.9, "partner_thickness_A": 9.1, "wire_atoms_in_a_full_layer": 21, "wire_atoms_added_at_the_interface": -6, "wires_outer_layers": [{"atoms": 15, "spacing_from_the_partners_first_layer_A": 1.22}], "pairs_across_the_interface": {"Si-N": {"shortest_A": 1.71, "within_2.18_A": {"pairs_per_nm2": 15.3, "mean_A": 1.82}}, "Si-Ti": {"shortest_A": 2.61, "within_3.25_A": {"pairs_per_nm2": 13.1, "mean_A": 2.88}}, "Ti-N": {"shortest_A": 1.96, "within_2.77_A": {"pairs_per_nm2": 10.9, "mean_A": 2.06}}, "Ti-Ti": {"shortest_A": 2.81, "within_3.84_A": {"pairs_per_nm2": 10.9, "mean_A": 2.97}}}, "work_of_separation_J_m2": 3.77, "parted_face": "The faces keep the interface's own arrangement or number of atoms, so they aren't both perfect.", "work_of_adhesion_against_a_perfect_face_J_m2": 3.34, "work_of_parting_one_layer_within_the_wire_J_m2": 2.65, "found_by": "learned potentials' searches over translations and the number of the wire's formula units, with the lowest forms relaxed in r²SCAN. The orientation and termination were chosen, and the interface was kept sharp.", "antisites": "The clean interface already has Ti near a site of the crystal's Si (0.5 Å from the plane). Sites here are named by their atoms in the clean cell. So a guest or vacancy in such an atom's place is really on the other sublattice, and its binding includes that antisite's removal, while the other element in its place restores the crystal's order."}, "doubts": ["Some of these results are doubtful; see the notes after them."], "in_the_perfect_crystal": [{"form": "interstitial", "r²SCAN": {"nearest_site_of_the_clean_cell_A": 1.02, "guest_to_neighbours_A": {"Si": [1.73], "Ti": [1.97, 2.13]}, "guest_Voronoi_volume_A3": 11.0, "largest_move_of_the_host_A": 0.84, "guest_Bader_charge_e": -0.95}}, {"form": "interstitial", "r²SCAN": {"nearest_site_of_the_clean_cell_A": 1.15, "guest_to_neighbours_A": {"Si": [1.77, 2.12], "Ti": [2.27, 2.3]}, "guest_Voronoi_volume_A3": 11.3, "largest_move_of_the_host_A": 0.8, "guest_Bader_charge_e": -0.98, "above_the_lowest_eV": 0.03}}], "at_the_interface": [{"form": "interstitial, 1.2 Å from the plane", "such_places_per_nm2": 0.73, "r²SCAN": {"nearest_site_of_the_clean_cell_A": 1.43, "guest_to_neighbours_A": {"Si": [1.7], "Ti": [2.22]}, "guest_Voronoi_volume_A3": 13.2, "largest_move_of_the_host_A": 0.49, "guest_Bader_charge_e": -0.92, "segregation_energy_eV": -3.04}}, {"form": "interstitial, 1.3 Å from the plane", "such_places_per_nm2": 0.73, "r²SCAN": {"nearest_site_of_the_clean_cell_A": 1.86, "guest_to_neighbours_A": {"Si": [1.93], "Ti": [2.11, 2.13], "N": [2.5, 2.51, 2.62]}, "guest_Voronoi_volume_A3": 11.8, "largest_move_of_the_host_A": 0.63, "guest_Bader_charge_e": -0.88, "segregation_energy_eV": -2.72}}, {"form": "interstitial, 1.7 Å from the plane", "such_places_per_nm2": 0.73, "r²SCAN": {"nearest_site_of_the_clean_cell_A": 1.37, "guest_to_neighbours_A": {"Si": [1.86], "Ti": [1.99, 2.19]}, "guest_Voronoi_volume_A3": 12.9, "largest_move_of_the_host_A": 0.52, "guest_Bader_charge_e": -0.92, "segregation_energy_eV": -2.55}}, {"form": "interstitial, 1.5 Å from the plane", "such_places_per_nm2": 0.73, "r²SCAN": {"nearest_site_of_the_clean_cell_A": 1.56, "guest_to_neighbours_A": {"Si": [1.77], "Ti": [2.25]}, "guest_Voronoi_volume_A3": 12.5, "largest_move_of_the_host_A": 0.69, "guest_Bader_charge_e": -0.94, "segregation_energy_eV": -2.48}}, {"form": "interstitial, 1.6 Å from the plane", "such_places_per_nm2": 0.73, "r²SCAN": {"nearest_site_of_the_clean_cell_A": 1.49, "guest_to_neighbours_A": {"Si": [1.88], "Ti": [2.12, 2.12]}, "guest_Voronoi_volume_A3": 11.9, "largest_move_of_the_host_A": 0.43, "guest_Bader_charge_e": -0.92, "segregation_energy_eV": -2.25}}], "lowest_form": {"segregation_energy_eV": {"r²SCAN": -3.04, "PBEsol": -3.02, "RPBE": -2.98}, "agreement": "The methods agree on the sign. In r²SCAN, PBEsol and RPBE the interface binds the guest. They span 0.06 eV, or 2% of the largest."}, "cohesion": {"method": "The cell is parted between its two materials by 13 Å of vacuum, with a dipole correction, and relaxed. The change in the work of separation is the guest's energy on the faces less that in its lowest form at the interface (Rice and Wang's measure), so a positive one strengthens it and a negative one embrittles it. This is ideal brittle parting, with no plasticity, and it matters only as far as the guest gathers there. r²SCAN relaxed 8 forms on the faces, all but one from the potential. The two materials stay joined at the cell's second interface.", "lab_check": "This sort missed its lab check, of the sign of a guest's effect on adhesion. With the guest in the lowest form that counted on either face, r²SCAN (in some cases r²SCAN+rVV10) had the right sign in 12 of 13 cases where it lowers a measured adhesion, and in 6 of 11 where it raises one (3 of 11 before we found values on oxides' faces unsound, and stopped counting them). With the guest kept on the wire's face those were 9 of 13 and 9 of 11. Most of the measurements are loose, and a bare face can be far more reactive than a real one.", "doubts": ["Some of these results are doubtful; see the notes after them."], "with_the_guest_on_the_face_of_the_wire": {"form": "added, 0.5 Å beyond the outermost plane of the face of TiSi2", "r²SCAN": {"guest_to_neighbours_A": {"Ti": [1.97, 2.0]}, "largest_move_of_the_host_A": 0.13, "guest_Bader_charge_e": -0.77, "change_in_work_function_eV": 0.16, "segregation_energy_eV": -5.86}, "change_in_work_of_separation_eV_per_guest": {"r²SCAN": -2.82, "PBEsol": -2.86, "RPBE": -2.9}, "at_this_coverage": {"r²SCAN": {"J_m2": -0.33, "percent_of_the_clean_work": -8.7}}, "agreement": "The methods agree on the sign. In r²SCAN, PBEsol and RPBE it lowers the work of separation of the interface. They span 0.08 eV, or 3% of the largest."}, "with_the_guest_on_the_face_of_the_other_material": {"form": "added, on an atom of Ti that has come out through the N layer of the face of TiN", "r²SCAN": {"guest_to_neighbours_A": {"Ti": [1.77]}, "largest_move_of_the_host_A": 0.12, "guest_Bader_charge_e": -0.63, "change_in_work_function_eV": 1.27, "segregation_energy_eV": -3.76}, "change_in_work_of_separation_eV_per_guest": {"r²SCAN": -0.72, "PBEsol": -0.64, "RPBE": -1.09}, "at_this_coverage": {"r²SCAN": {"J_m2": -0.08, "percent_of_the_clean_work": -2.2}}, "agreement": "The methods agree on the sign. In r²SCAN, PBEsol and RPBE it lowers the work of this parting, which isn't the easiest. They span 0.45 eV, or 41% of the largest."}, "notes_on_the_results": {"doubts": ["Relaxed again without the guest, the host of the form on the TiSi2 ends in another form, 0.40 eV below the clean parted cell in r²SCAN. The guest's energies there count from that host. If it takes that form only once the guest has gone, they're too high by as much.", "Relaxed again without the guest, the host of the form on the TiN ends in another form, 0.46 eV below the clean parted cell in r²SCAN. The guest's energies there count from that host. If it takes that form only once the guest has gone, they're too high by as much.", "In r²SCAN and RPBE, on the faces, the cell without the guest is magnetic, which may be an artefact.", "The clean TiSi2 parts more easily within itself, so this isn't where the joint would break, and its own atoms may also gain by staying on the other face.", "So its faces are metastable, and the value of a guest that disturbs them is unsure by up to about 1.8 eV."]}}, "structure": {"about": "The lowest form at the interface, relaxed in r²SCAN, in Å, from the guest outwards. The interface is normal to z.", "cell": [[11.873, 4.132, 0.0], [2.315, 12.397, 0.0], [0.235, 0.012, 21.025]], "atoms": "F 0.00 0.00 0.00; Si -1.48 -0.67 0.50; Ti 1.59 -0.42 -1.49; N 1.17 0.37 2.02; Si -0.86 1.21 -1.87; Si 2.45 0.32 0.79; N -1.89 0.48 1.82; N -0.90 -2.08 1.46; Si -0.81 -1.91 -1.79; Ti -0.45 -0.36 3.07; Si 1.61 2.36 -1.51; Ti -2.98 -0.46 -1.60; Si 2.61 -2.26 0.20; N -0.33 3.03 1.88; Ti -3.37 1.28 0.62; Si 1.38 -3.06 -1.58; N 2.33 -2.29 1.93; Si -1.45 -3.53 0.54; Ti 1.10 2.02 3.10; Ti -0.69 -0.40 -3.79; Ti 1.26 3.65 0.78; Ti 2.42 -0.63 3.22; Ti -0.73 3.75 -1.58; Ti -1.70 2.18 3.08; Si 1.70 1.03 -3.66; Si -3.08 2.37 -1.60; N 3.84 0.17 1.88; Si -1.57 3.91 0.81; N 2.69 2.78 1.92; Ti 0.82 -2.98 3.07; Si 4.00 0.96 -1.44; Si -3.96 -1.92 0.26; Si 1.65 -1.76 -3.69; N -3.60 -1.88 1.97; N -0.38 1.27 4.34; Ti -3.43 -0.19 3.09; Si -0.67 2.47 -3.85; Si -2.99 -3.22 -1.45; N 0.87 -1.34 4.35; Ti -2.16 -2.78 3.10; Si 0.93 -4.67 0.27; N -3.10 3.25 1.66; Si 4.27 -1.80 -1.48; Ti -0.73 -4.55 -1.59; N -2.00 -1.13 4.31; Si -3.03 0.99 -3.71; Si -0.64 -3.20 -3.79; N 0.71 -4.65 1.96; Si -3.09 -1.84 -3.72; N 2.49 1.07 4.43; N -4.80 0.82 1.90; N -2.18 -4.47 1.85; Ti 3.93 1.81 3.24; Ti 4.03 -0.40 -3.62; Si 4.12 3.50 1.02; Ti 1.68 3.74 -3.70; Ti 5.39 0.96 0.74; Si 1.70 5.10 -1.42; Si -5.30 0.93 -1.44; N -3.23 1.48 4.36; Ti 4.02 3.69 -1.46; Ti -0.15 4.65 3.21; Ti 0.99 0.33 5.57; N -0.73 -3.71 4.32; Ti 3.65 -3.23 3.15; N 1.36 5.31 1.91; Si 4.00 2.29 -3.61; N 1.24 3.69 4.38; Ti -1.90 0.52 5.55; Ti -0.62 -2.06 5.60; Si 0.56 -1.09 -5.89; N 3.77 -1.56 4.43; Ti 1.72 -4.56 -3.60; Ti -3.07 3.74 -3.66; Si -5.60 -1.84 -1.45; N -1.64 3.87 4.38; Ti -4.61 2.42 3.21; Ti 0.51 1.62 -5.88; Ti 2.72 4.47 3.18; Ti 5.19 -0.82 3.16; Si -4.55 4.12 0.89; Si -1.94 0.28 -5.90; N 2.15 -3.93 4.36; N 5.37 2.57 1.96; Si 4.10 -3.14 -3.58; Ti -0.81 -5.43 3.11; Ti -0.27 2.98 5.60; Si -0.66 5.14 -3.69; Ti 2.26 -2.26 5.61; Ti -5.05 -2.59 3.12; Si 2.84 0.24 -5.82; Ti -2.11 -6.15 0.63; Ti -5.42 -0.43 -3.63; Ti -3.06 -4.53 -3.69; N -4.87 -0.93 4.40; Ti -1.87 -2.46 -5.89; N -3.64 -3.52 4.36; Ti 2.62 2.75 5.66; N -0.50 -0.40 6.80; Ti -3.49 -1.85 5.60; Si -1.92 3.01 -5.86; N 4.24 5.05 1.97; Ti 3.89 0.11 5.71; Ti 2.91 -2.50 -5.76; Si -3.16 -5.97 -1.62; N 5.35 0.83 4.40; N 4.13 3.47 4.44; N -5.18 -4.33 1.91; Si 0.54 -3.89 -5.82; Si -0.71 -5.98 -3.66; Ti -3.75 -5.13 3.10; Si 2.92 3.02 -5.82; Ti -3.13 3.17 5.62; Si -5.39 -3.15 -3.63; N 1.11 2.02 6.84; Ti -5.41 -4.59 -1.50; Si -4.21 -1.09 -5.83; Ti 0.64 -4.66 5.58; Si 0.46 4.40 -5.83; N 2.35 -0.59 6.91; Ti -4.29 1.63 -5.80; N -1.77 2.23 6.83; Ti -4.75 0.76 5.66; Si 4.08 5.07 -3.64; Ti -2.23 -4.47 5.59; N 0.75 -3.00 6.84; N -4.50 4.12 4.39; Si 4.05 6.32 -1.45; N -3.37 -0.20 6.87; N -2.11 -2.81 6.82; Ti 5.69 4.17 3.18; N -2.35 -6.09 4.37; Si -5.30 -5.80 0.84; Ti 1.35 5.35 5.66; Ti 5.24 1.67 -5.77; Si -1.80 -5.19 -5.82; N -3.91 -6.83 1.64; N 2.88 6.09 4.40; Si 0.48 0.22 -8.07; Ti -0.39 1.28 8.02; Ti 5.62 5.87 0.76; N 3.99 1.80 6.91; Si -4.29 -3.85 -5.82; Ti 0.85 -1.33 8.12; Si -1.87 -1.00 -8.00; Ti 5.51 2.49 5.67; N -0.16 4.63 6.88; Ti -1.97 -1.14 8.05; N 3.65 -3.19 6.88; Ti 0.51 -2.51 -8.03; Ti -1.83 1.67 -8.09; Si 0.51 3.07 -7.90; Si 2.90 -1.15 -7.92; Ti 2.46 1.11 8.16; N 2.75 4.41 6.88; N -4.62 2.43 6.87; Ti 2.85 5.77 -5.78; Ti 2.86 1.62 -8.03; Ti 4.40 6.80 3.12; Ti 4.26 5.13 5.63; N 5.26 -0.82 6.93; Ti -5.11 -4.27 5.66; N -0.86 -5.39 6.87; Ti -3.25 1.46 8.10; Si -5.45 -5.97 -3.61; N -5.00 -2.58 6.90; Si 5.19 4.39 -5.77; Ti -0.72 -3.72 8.08; Ti 1.22 3.70 8.11; N -5.23 -5.89 4.38; Si -1.88 -3.86 -7.97; Si -4.31 0.20 -7.98; Ti 3.72 -1.54 8.15; Ti -1.66 3.88 8.14; Si -1.87 4.42 -7.87; Si -5.44 -7.34 -1.35; Ti 2.13 -3.92 8.09; Si 2.87 -3.93 -7.86; N 5.76 5.86 4.39; Si 5.20 0.18 -7.76; N 0.87 0.41 9.34; N -3.74 -5.18 6.90; Si -4.21 3.09 -7.84; Si 2.80 4.37 -7.91; N -1.78 0.54 9.28; Ti -4.28 -2.51 -8.06; Si 0.60 -5.22 -7.91; N -0.62 -2.10 9.24; Ti -3.64 -3.49 8.08; Ti -4.85 -0.91 8.18; N -6.60 -6.70 1.79; N -0.27 2.91 9.16; Ti -3.83 -6.83 5.65; Ti -4.23 -6.60 -5.77; Si 6.41 6.44 -3.59; Ti 4.13 3.48 8.14; Ti -5.31 -7.55 3.24; Ti 5.35 0.86 8.19; N 5.99 7.54 1.93; N 5.64 4.17 6.90; Ti 0.47 5.82 -7.98; N 2.18 -2.26 9.39; Si 5.27 3.10 -7.92; N 3.76 0.19 9.32; N 2.64 2.77 9.33; N -3.37 -1.92 9.35; Si -6.58 -5.22 -5.70; Ti -4.53 4.10 8.12; N -3.15 3.09 9.22; Ti 6.37 7.87 -1.44; Si -0.77 -1.75 -10.05; N 0.65 -4.64 9.17; Si -4.16 -5.24 -7.89; Ti -2.34 -6.11 8.12; Ti 1.77 -0.57 -10.28; Si -0.69 0.78 -10.40; N -4.68 0.71 9.38; Ti 2.86 6.09 8.09; Si 1.69 2.60 -10.06; Si 5.26 7.16 -5.76; N 4.37 6.80 6.87; Si 1.83 -3.23 -10.07; Ti -0.68 3.72 -10.10; Ti -3.15 -0.36 -10.32; N 1.35 5.35 9.28; Si 4.05 0.48 -10.01; Si -3.16 2.67 -10.07; N -2.26 -4.48 9.76; N 5.02 -2.54 9.43; Ti -6.72 -6.62 5.65; Si 4.25 -1.91 -9.97; Ti 5.87 7.53 5.63; Ti -0.57 -4.57 -10.13; Ti 5.22 5.77 -7.98; Si -3.18 -3.05 -10.30; N 5.53 2.61 9.44; N -5.09 -4.24 9.20; Si -5.22 1.24 -10.00; Si 1.63 5.11 -10.04; Ti -5.28 -5.89 8.19; Ti 3.97 3.69 -10.14; N -5.34 -7.56 6.89; N 4.24 5.23 9.40; Ti 5.77 5.85 8.14; Si -5.98 -2.10 -10.00; Si -6.65 -8.03 -5.73; Si -3.06 -5.84 -10.10; Ti -6.55 -6.62 -7.81; Ti -5.48 -4.56 -9.93; N -3.86 -6.86 9.79; Si 3.98 6.33 -10.15; N 5.84 7.50 9.19; Si -5.31 -7.35 -9.87; Ti 6.44 7.93 -10.08"}, "notes_on_the_results": {"doubts": ["The clean interface is only metastable. "]}, "run_times": ["relaxations with the learned potential PET-MAD, which propose the guest's sites, 4 runs (96 to 253 atoms): 245 to 696 s each on 16 vCPUs (AMD EPYC).", "r²SCAN relaxation, 11 runs (96 to 97 atoms): 132 to 335 s each on 8 vCPUs (AMD EPYC, Intel Xeon).", "r²SCAN single point, with a search for lower electronic states, in the DFT code, 3 runs (96 to 97 atoms): 451 to 560 s each on 8 vCPUs (AMD EPYC).", "PBEsol stresses of the perfect crystal, for its lattice, in the DFT code (6 atoms): 76 s on 16 vCPUs (AMD EPYC).", "PBEsol single point, with a search for lower electronic states, in the DFT code, 2 runs (96 to 97 atoms): 316 to 319 s each on 8 vCPUs (AMD EPYC).", "RPBE stresses of the perfect crystal, for its lattice, in the DFT code (6 atoms): 59 s on 16 vCPUs (AMD EPYC).", "RPBE single point, with a search for lower electronic states, in the DFT code, 2 runs (96 to 97 atoms): 223 to 255 s each on 8 vCPUs (AMD EPYC).", "r²SCAN relaxation, 14 runs (253 to 254 atoms): 393 to 1,579 s each on 16 vCPUs (AMD EPYC, Intel Xeon, Intel Xeon 6975P-C).", "r²SCAN single point, with a search for lower electronic states, in the DFT code, 6 runs (253 to 254 atoms): 1,052 to 3,547 s each on 32 vCPUs (AMD EPYC, AMD EPYC 9755, Intel Xeon).", "PBEsol single point, with a search for lower electronic states, in the DFT code, 9 runs (253 to 254 atoms): 35 to 87 s each on one H100.", "RPBE single point, with a search for lower electronic states, in the DFT code, 9 runs (253 to 254 atoms): 35 to 96 s each on one H100.", "r²SCAN relaxation, 22 runs (253 to 254 atoms): 72 to 258 s each on one H100.", "r²SCAN single point, with a search for lower electronic states, in the DFT code, 7 runs (253 to 254 atoms): 109 to 141 s each on one H100."]}